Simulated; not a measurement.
{"formula": "K2Hg2PtCl8", "space_group": "C2/m", "property": "relaxed structure and formation energy", "method": {"name": "r²SCAN+rVV10", "program": "dft"}, "notes": ["A learned potential took the relaxation's first steps, and DFT finished it. No distortion of lower symmetry was looked for, except any that an order of spins or orbitals brings, so the crystal may be unstable against one.", "The values with spin–orbit coupling rest on a further run, with no atom moved. All the others leave it out.", "The hull is built from a list of measured and predicted phases of these elements, in the same method. Most of those were relaxed by a learned potential and then loosely by DFT, which in a few left the potential's cell as it was.", "In our tests the cohesive energies of 22 transition metals missed by 0.4 eV per atom on average, and a compound carries its elements' errors in proportion.", "A label such as Cl1 counts that element's sites, in the structure's order.", "The formation energy is relative to bcc K, solid Hg, fcc Pt and Cl₂ molecules.", "Our list of phases has no other structure of this formula, so none was compared.", "In our tests on compounds of Rh, Ir, Pd, Pt or Au with oxygen or a halogen, the gap in r²SCAN+rVV10 was typically 30 to 50% narrower than HSE06's, which may itself be too wide.", "With spin–orbit coupling a gap in r²SCAN+rVV10 is usually too narrow, so it needn't be nearer the real one than the gap without."], "values": {"formation_energy_eV_per_atom": -1.27, "energy_above_hull_meV_per_atom": 12, "cohesive_energy_eV_per_atom": 2.8, "band_gap_eV": 2.22, "gap_is_direct": false, "least_direct_gap_eV": 2.28, "density_g_per_cm3": 4.73, "volume_Å3_per_atom": 25.88, "magnetic_order": "none", "formation_energy_with_spin_orbit_eV_per_atom": -1.264, "band_gap_with_spin_orbit_eV": 1.89, "least_direct_gap_with_spin_orbit_eV": 1.96, "dimensions_of_bonding": 3, "is_polar": false, "nearest_neighbours_Å": {"Pt–Cl": 2.31, "Hg–Cl": 2.34, "K–Cl": 3.25}, "neighbours": {"K": "10 Cl at 3.25 to 3.55 Å", "Hg": "5 Cl (2 at 2.34 to 2.35 and 3 at 2.97 to 3.07 Å, the nearest two 179° apart) [2 more Cl at 3.41 Å]", "Pt": "4 Cl at 2.31 Å [PtCl₄ square]", "Cl1": "2 Hg at 2.35 and 2.97 Å (96° apart) and 2 K at 3.55 Å", "Cl2": "1 Hg at 2.34 Å and 2 K at 3.38 and 3.53 Å", "Cl3": "1 Pt at 2.31 Å, 1 Hg at 3.07 Å and 3 K (1 at 3.25, 1 at 3.26 and 1 at 3.28 Å)"}, "shortest_distances_of_other_pairs_Å": {"Hg–Pt": 3.7, "Hg–Hg": 3.98, "K–Pt": 3.99}, "lowest_mixture_of_other_formulas": [{"formula": "K2PtCl6", "space_group": "Fm-3m", "share_of_atoms": 0.346, "formation_energy_eV_per_atom": -1.519, "structure_is_from": "the Materials Project"}, {"formula": "KHg5Cl11", "space_group": "C2/m", "share_of_atoms": 0.327, "formation_energy_eV_per_atom": -1.026, "structure_is_from": "the Materials Project"}, {"formula": "KHgCl3", "space_group": "Pnma", "share_of_atoms": 0.288, "formation_energy_eV_per_atom": -1.458, "structure_is_by_analogy": true}, {"formula": "Pt", "share_of_atoms": 0.038}], "energy_above_that_mixture_meV_per_atom": 12}, "structure": {"cell": {"a": 11.159, "b": 6.585, "c": 9.638, "beta": 108.18}, "sites": [["K", "4i", 0.3967, 0, 0.1678], ["Hg", "4i", 0.1334, 0, 0.4032], ["Pt", "2a", 0, 0, 0], ["Cl", "4i", 0.0878, 0, 0.6911], ["Cl", "4i", 0.3539, 0, 0.5003], ["Cl", "8j", 0.1359, 0.244, 0.1331]], "relaxed_in": "r²SCAN+rVV10", "before_relaxation": {"source": "a calculated one, made by putting other elements into a structure from the Materials Project or the Crystallography Open Database and relaxing it with the learned potential PET-OMat", "space_group": "C2/m", "cell": {"a": 11.31, "b": 6.91, "c": 10.448, "beta": 107.02}, "sites": [["K", "4i", 0.3858, 0, 0.1489], ["Hg", "4i", 0.1311, 0, 0.3935], ["Pt", "2a", 0, 0, 0], ["Cl", "4i", 0.0851, 0, 0.6825], ["Cl", "4i", 0.3463, 0, 0.4795], ["Cl", "8j", 0.1271, 0.2359, 0.1274]]}}, "notes_on_the_results": {"notes": ["Through its 5 Cl, Hg shares edges with 1 Hg and 1 Pt. Through its 4 Cl, Pt shares edges with 2 Hg. That count leaves out K.", "The crystal's strongest bonds, judged by their lengths, formed layers before its relaxation, and now form a three-dimensional network. A bond that joins them, K–Cl, has shortened from 4.17 to 3.53 Å.", "No moments survive from a start with parallel spins.", "The band gap is indirect, from the zone-boundary point k = (0.5, 0.5, 0) to Γ. The least direct gap lies at Γ. Here k is in the reciprocal axes of the conventional cell."], "on_the_method": {"known_error": "On compounds with a large volume per atom in our tests, it missed measured formation enthalpies by 0.06 eV per atom and volumes by 1.7% on average. Its competing phases and elements may have used any of our builds. Put on one zero, their energies agreed within 0.13 meV per atom in nine of ten, but about one magnetic run in fifty ended in another state."}}, "run_times": {"relaxation_and_ground_state": ["r²SCAN+rVV10 single point, 2 runs (13 atoms): 8 s (18 k-points) and 13 s (30 k-points, spin-polarised) on 4 vCPUs.", "r²SCAN+rVV10 relaxation, 2 runs (13 atoms): 5 s (120 k-points, 2 steps) and 7 s (30 k-points, 8 steps) on 16 vCPUs (AMD EPYC).", "r²SCAN+rVV10 single point with band energies, 2 runs (13 atoms, 30 k-points): 6 s (bands at 42 k-points) and 34 s (bands at 77 k-points) on 16 vCPUs (Intel Xeon).", "r²SCAN+rVV10+SOC single point with band energies, 2 runs (13 atoms, 18 k-points): 6 s (bands at 9 k-points) and 6 s (with a search for the band edges over many further k-points) on 16 vCPUs (AMD EPYC).", "Together these used 18 vCPU-minutes."]}}